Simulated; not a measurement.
{"formula": "TiPdAs", "space_group": "P-62m", "property": "altermagnetism and spin splitting", "method": {"name": "r²SCAN", "program": "dft", "known_error": "Its classing of a given order agreed with a second analysis for all 137 antiferromagnets in our tests, so it is as sure as the calculated order and structure."}, "notes": ["The remaining notes are on the crystal's structure and ground state.", "r²SCAN can give a metal moments that are too large, or that the real one lacks, and can choose the wrong order."], "caution": "The crystal's structure or ground state is in some doubt; see the notes after the results.", "structure": {"cell": {"a": 6.536, "c": 3.847}, "sites": [["Ti", "3f", 0.4109, 0, 0], ["Pd", "3g", 0.7404, 0, 0.5], ["As", "1a", 0, 0, 0], ["As", "2d", "1/3", "2/3", 0.5]], "relaxed_in": "r²SCAN", "starting_structure": "a calculated one from the Materials Project"}, "values": {"is_altermagnet": false, "largest_spin_moment_within_a_sphere_μB": 0.79}, "ground_state": {"method": "r²SCAN", "program": "dft", "energy_above_hull_meV_per_atom": 36, "magnetic_order": "antiferromagnetic"}, "notes_on_the_results": {"notes": ["In the calculated order, spins are parallel out to 3.42 Å, and opposed in all of the Ti–Ti pairs at 3.85 Å and in none at 4.65 Å. The real crystal's pattern can be another.", "It isn't an altermagnet, since a translation takes one spin's atoms to the other's, which makes the two spins' bands the same at every k-point. None of the orders that were searched is one.", "The remaining notes are on the crystal's structure and ground state.", "The ground state's bands, in r²SCAN, touch or overlap only slightly, and that functional can close a real gap."]}}